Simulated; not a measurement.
{"formula": "Co3O4", "space_group": "Fd-3m", "property": "the optical frequencies, with the atoms that move in each", "method": {"name": "lattice dynamics at Γ, starting from the crystal as relaxed in HSE06", "program": "our DFT code", "run_in": "HSE06", "as_run": ["Our DFT code calculated the vibrations at Γ by perturbation theory in HSE06, for the relaxed crystal, in its magnetic order and averaged over that order's domains. The force constants come from a coarser k-mesh than usual, on which soft polar vibrations come out too soft."], "in_general": "The harmonic frequencies at the zone centre of the primitive cell are calculated in the ground state's own method and magnetic order, for a metal or an insulator. They leave out the longitudinal shift, anharmonicity and the rest of the zone, so they can't show that a crystal is stable. Against 15 or more crystals' measurements, r²SCAN's and HSE06's highest frequency was typically 2 or 3% off, more if soft. Our DFT code gives the force constants, or VASP the forces on displaced atoms, from which our own scripts take them. The scripts impose the crystal's symmetry and the acoustic sum rule, and find the modes."}, "notes": ["Our DFT code calculated the vibrations at Γ by perturbation theory in HSE06, for the relaxed crystal, in its magnetic order and averaged over that order's domains. The force constants come from a coarser k-mesh than usual, on which soft polar vibrations come out too soft."], "values": {"lowest_optical_vibration_at_Γ_in_cm⁻¹": 206, "highest_vibration_at_Γ_without_the_longitudinal_shift_in_cm⁻¹": 740}, "structure": {"origin_choice": 2, "cell": {"a": 8.055}, "sites": [["Co", "8a", 0.125, 0.125, 0.125], ["Co", "16d", 0.5, 0.5, 0.5], ["O", "32e", 0.2645, 0.2645, 0.2645]], "relaxed_in": "HSE06", "starting_structure": "a measured one from the Crystallography Open Database"}, "notes_on_the_results": {"notes": ["Optical vibrations at Γ in cm⁻¹, each with the element that has the largest share of its kinetic energy: 206 (×3, 93% Co), 228 (×3, 89% Co), 254 (×3, 77% Co), 379 (×2, 99% Co), 408 (×3, 93% Co), 484 (×3, 100% O), 492 (100% Co), 521 (×2, 100% O), 539 (×2, 99% O), 540 (×3, 77% O), 556 (×3, 96% O), 574 (×3, 72% O), 652 (×3, 98% O), 684 (×3, 84% O), 711 (100% O), 740 (100% O). In a polar crystal these are the transverse frequencies.", "Each element's frequency in cm⁻¹, if one of its atoms moved in every primitive cell, all in step, with the other atoms held, as a root mean square over sites and directions: Co 349 and O 565. The root mean square of all the frequencies at Γ, with the three acoustic ones as zero, is 484 cm⁻¹."]}, "run_times": {"this_calculation": ["Our DFT code, HSE06 DFPT Γ-point phonons with their ground state (28 atoms, 16 k-points, spin-polarised): 62 min on 32 vCPUs (AMD EPYC)."]}}